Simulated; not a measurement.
{"formula": "TaMn5Al4", "space_group": "P4/mmm", "property": "relaxed structure and formation energy", "method": {"name": "r²SCAN", "program": "dft", "known_error": "On magnetic metals in our tests, it missed measured formation enthalpies by 0.08 eV per atom and volumes by 2% on average. Its competing phases and elements may have used any of our builds. Put on one zero, their energies agreed within 0.13 meV per atom in nine of ten, but about one magnetic run in fifty ended in another state."}, "notes": ["A learned potential took the relaxation's first steps, and DFT finished it. No distortion of lower symmetry was looked for, except any that an order of spins or orbitals brings, so the crystal may be unstable against one.", "The values with spin–orbit coupling rest on a further run, with no atom moved and the spins started along c. All the others leave it out.", "The hull is built from a list of measured and predicted phases of these elements, in the same method. Most of those were relaxed by a learned potential and then loosely by DFT, which in a few left the potential's cell as it was.", "In our tests the cohesive energies of 22 transition metals missed by 0.4 eV per atom on average, and a compound carries its elements' errors in proportion.", "The states at the Fermi level are averaged over about 0.1 eV.", "A label such as Mn1 counts that element's sites, in the structure's order.", "The formation energy is relative to bcc Ta, antiferromagnetic δ-Mn (lower in r²SCAN than its usual form) and fcc Al.", "Our list of phases has no other structure of this formula, so none was compared.", "r²SCAN can give a metal moments that are too large, or that the real one lacks, and can choose the wrong order.", "r²SCAN's large moments on Mn made several metals' volumes over 5% too large in our tests."], "caution": "Some of these results are doubtful; see the notes after them.", "structure": {"cell": {"a": 2.788, "c": 18.601}, "sites": [["Ta", "1a", 0, 0, 0], ["Mn", "1d", 0.5, 0.5, 0.5], ["Mn", "2h", 0.5, 0.5, 0.1106], ["Mn", "2h", 0.5, 0.5, 0.3079], ["Al", "2g", 0, 0, 0.2124], ["Al", "2g", 0, 0, 0.4038]], "relaxed_in": "r²SCAN", "before_relaxation": {"source": "a calculated one from the Alexandria database", "space_group": "P4/mmm", "cell": {"a": 3.018, "c": 14.453}, "sites": [["Ta", "1a", 0, 0, 0], ["Mn", "1d", 0.5, 0.5, 0.5], ["Mn", "2h", 0.5, 0.5, 0.105], ["Mn", "2h", 0.5, 0.5, 0.3029], ["Al", "2g", 0, 0, 0.2006], ["Al", "2g", 0, 0, 0.4034]]}}, "values": {"formation_energy_eV_per_atom": -0.247, "energy_above_hull_meV_per_atom": 44, "cohesive_energy_eV_per_atom": 4.09, "band_gap_eV": 0.0, "states_at_fermi_level_per_eV_per_atom": 0.39, "unenhanced_sommerfeld_coefficient_mJ_per_K2_per_mol_of_atoms": 0.92, "density_g_per_cm3": 6.47, "volume_Å3_per_atom": 14.45, "magnetic_order": "antiferromagnetic", "kind_of_order_is_decided_in_this_method": true, "net_moment_μB_per_formula_unit": 0.0, "formation_energy_with_spin_orbit_eV_per_atom": -0.247, "band_gap_with_spin_orbit_eV": 0.0, "states_at_fermi_level_with_spin_orbit_per_eV_per_atom": 0.39, "dimensions_of_bonding": 3, "is_polar": false, "nearest_neighbours_Å": {"Mn–Al": 2.65, "Ta–Ta": 2.79}, "neighbours": {"Ta": "4 Ta at 2.79 Å and 8 Mn at 2.85 Å [cuboctahedron]", "Mn1": "8 Al at 2.66 Å and 4 Mn at 2.79 Å [cuboctahedron]", "Mn2": "4 Al at 2.73 Å, 4 Mn at 2.79 Å and 4 Ta at 2.85 Å [cuboctahedron]", "Mn3": "8 Al (4 at 2.65 and 4 at 2.66 Å) and 4 Mn at 2.79 Å [cuboctahedron]", "Al1": "8 Mn (4 at 2.65 and 4 at 2.73 Å) and 4 Al at 2.79 Å [cuboctahedron]", "Al2": "8 Mn at 2.66 Å and 4 Al at 2.79 Å [cuboctahedron]"}, "shortest_distances_of_other_pairs_Å": {"Ta–Al": 3.95}, "lowest_mixture_of_other_formulas": [{"formula": "MnAl", "space_group": "P4/mmm", "share_of_atoms": 0.7, "formation_energy_eV_per_atom": -0.324, "structure_is_from": "the Materials Project"}, {"formula": "Ta2Mn3Al", "space_group": "P6_3/mmc", "share_of_atoms": 0.3, "formation_energy_eV_per_atom": -0.214, "structure_is_by_analogy": true}], "energy_above_that_mixture_meV_per_atom": 44}, "notes_on_the_results": {"notes": ["The crystal's relaxation moved far from the starting structure."]}, "run_times": {"relaxation_and_ground_state": ["The learned potential PET-OMat, first guess at the structure, which DFT may not use (10 atoms): 9 s on 4 vCPUs (AMD EPYC).", "r²SCAN single point, 8 runs (spin-polarised): from 35 s to 2.7 min (both of those: 10 atoms, 256 k-points, light settings) on 4 vCPUs, summing to 9.1 min.", "r²SCAN single point, 3 runs (20 atoms, 128 k-points, spin-polarised, light settings): 40 s to 4.7 min each on 16 vCPUs (AMD EPYC), summing to 9.7 min.", "r²SCAN relaxation, 15 runs (spin-polarised): from 11 s (10 atoms, 256 k-points, 6 steps) to 59 s (20 atoms, 144 k-points, 12 steps) on 16 vCPUs (AMD EPYC), summing to 6.8 min.", "r²SCAN single point, 28 runs (spin-polarised): from 11 s (10 atoms, 64 k-points) to 61 s (20 atoms, 128 k-points, light settings) on 4 vCPUs, summing to 11 min.", "r²SCAN single point, 13 runs (spin-polarised): from 10 s (10 atoms, 676 k-points) to 40 s (40 atoms, 64 k-points, light settings) on 16 vCPUs (AMD EPYC), summing to 4.0 min.", "r²SCAN relaxation, with its SCF unconverged (20 atoms, 144 k-points, spin-polarised, 4 steps): 5.9 min on 16 vCPUs (AMD EPYC).", "r²SCAN relaxation (20 atoms, 144 k-points, spin-polarised, 13 steps): 38 min on 16 vCPUs (AMD EPYC).", "r²SCAN single point with band energies (20 atoms, 324 k-points, bands at 128 k-points, spin-polarised): 46 s on 16 vCPUs (AMD EPYC).", "r²SCAN single point with density of states (20 atoms, 121 k-points, 968-point k-mesh for the density of states, spin-polarised): 37 s on 16 vCPUs (AMD EPYC).", "r²SCAN+SOC single point with density of states (20 atoms, 121 k-points, 968-point k-mesh for the density of states): 91 s on 16 vCPUs (AMD EPYC).", "Together these used 19 vCPU-hours."]}}